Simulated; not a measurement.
{"formula": "Ce3NS3", "space_group": "Pnma", "property": "orbital make-up of the electronic states", "method": {"name": "r²SCAN, with Löwdin's projections of the states", "program": "our DFT code", "known_error": "In our tests on 61 crystals, our DFT code and VASP agreed within 0.05 eV on a centre and 1 point on a share nine times in ten, but another choice of orbitals often changes a share by 10 to 60% of itself, and typically moves a centre by 0.1 eV, or by 0.3 for an early metal's d and 0.7 for a metal's p."}, "notes": ["Our DFT code projects the states on free atoms' orbitals, made orthogonal by Löwdin's method, and our own script averages over energy, so counts and shares are approximate.", "A shell's centre is the mean energy of the middle 80% of its filled states, over all its element's atoms, and its marks are the means around their 10% and 90% points. Its count includes its share of the bonds, so a formally empty shell has one too.", "What a shell has below the lowest energy that is counted, as in the 2s bands of N, O and F, is left out, so its count can be short.", "Energies are from the Fermi level, and states are counted down to −12 eV. A shell may have gaps between its marks, so its centre is a mean and needn't be a level. Weight in a distant band can pull a mark far out, and the centre too.", "Densities of states are of both spins, and are converged to about 5%, except beside narrow peaks and in dips. Those at the Fermi level are averaged over about 0.1 eV, so beside a steep edge they take in its tail.", "The rest of the states lies in shells that aren't named, such as most elements' outer s, or in no orbital, as between the atoms. Most metals' empty p shells aren't projected on, so their neighbours' counts and shares take in part of that weight.", "The d shell of Ce is wide enough to take in part of the neighbours' states, so its weight in the filled states and at the Fermi level can be too high.", "These states are calculated without spin–orbit coupling, which would split Ce 4f.", "The remaining notes are on the crystal's structure and ground state.", "r²SCAN leaves the 4f electron of trivalent Ce at the Fermi level, which can make an insulator a metal. A partly filled 4f shell has several states in r²SCAN, and a calculation can end in one that is up to 0.1 eV per atom above the lowest.", "r²SCAN can give a metal moments that are too large, or that the real one lacks, and can choose the wrong order."], "caution": "The crystal's structure or ground state is in some doubt; see the notes after the results.", "values": {"filled_shells": {"Ce 5d": {"electrons_per_atom": 1.4, "centre_eV": -3.72, "lower_mark_eV": -4.8, "upper_mark_eV": -2.4}, "Ce 4f": {"electrons_per_atom": 1.2, "centre_eV": -0.52, "lower_mark_eV": -2.8, "upper_mark_eV": 0.0}, "N 2p": {"electrons_per_atom": 3.8, "centre_eV": -2.79, "lower_mark_eV": -4.1, "upper_mark_eV": -2.1}, "S 3p": {"electrons_per_atom": 4.6, "centre_eV": -3.74, "lower_mark_eV": -4.8, "upper_mark_eV": -2.5}}, "states_at_the_fermi_level_per_eV_per_atom": null, "mean_states_per_eV_per_atom_in_ranges_from_the_fermi_level": {"−1.5 to 0 eV": 0.29, "−0.3 to 0 eV": 1.27, "0 to 0.3 eV": 0.11, "0 to 1.5 eV": 1.47}, "shares_at_the_fermi_level_percent": {"Ce 4f": 94, "Ce 5d": 4, "S 3p": 1, "the rest": 1}, "states_at_the_fermi_level_per_eV_per_atom_of_its_element": null}, "structure": {"cell": {"a": 12.252, "b": 4.061, "c": 13.082}, "sites": [["Ce", "4c", 0.0394, 0.25, 0.1507], ["Ce", "4c", 0.0847, 0.25, 0.6268], ["Ce", "4c", 0.2242, 0.25, 0.8668], ["N", "4c", 0.0485, 0.25, 0.7976], ["S", "4c", 0.0812, 0.25, 0.3924], ["S", "4c", 0.2705, 0.25, 0.2003], ["S", "4c", 0.3623, 0.25, 0.499]], "relaxed_in": "r²SCAN", "starting_structure": "a calculated one from the Materials Project"}, "ground_state": {"method": "r²SCAN", "program": "our DFT code", "energy_above_hull_meV_per_atom": 0, "magnetic_order": "ferromagnetic", "kind_of_order_is_decided_in_this_method": false}, "notes_on_the_results": {"notes": ["No value is given for the states at the Fermi level, since the states vary too steeply with energy there for an average to describe them.", "Within 1.5 eV of the Fermi level the density of states, per eV and atom and averaged over about 0.1 eV, is highest (4.13) at the upper end of that range. Unaveraged, it is under 0.002, as in a gap or a very light band, from about −1.89 to −0.39 eV.", "The remaining notes are on the crystal's structure and ground state.", "The magnetic order is undecided, since the lowest states are too close to rank with confidence."]}, "run_times": {"this_property": ["Our DFT code, r²SCAN single point with density of states (28 atoms, 81 k-points, 480-point k-mesh for the density of states, spin-polarised): 8.0 min on 16 vCPUs (AMD EPYC)."]}}